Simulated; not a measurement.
{"step": "cyclo[CCCHCHCH]* → CCHCHCHC*", "face": "Al₃Ta(110)", "about": "Part of a network of reactions for the thermal atomic layer deposition of Al3Ta on itself. The slab was cut from the crystal at rev-vdW-DF2's lattice (a = 3.846, c = 8.550 Å), and is 8.1 Å thick, with its lowest 57% of atoms held and Al outermost. In rev-vdW-DF2 it had the lowest surface energy of 23 endings of 9 low-index faces that aren't polar, each in its smallest cell, at chemical potentials midway between those of the film's equilibria with its two neighbouring solids. In rev-vdW-DF2's tests of this slab with Cl, CO and an adatom, a finer k-mesh than the energies' moved an energy of adsorption by up to 0.01 eV (0.7%), a wider cell (where the site was the same) by 0.01 eV (0.6%), and more held layers by 0.04 eV (2.3%), where the percentages are of those energies' mean size.", "method": "Plane-wave PAW DFT in our DFT code. rev-vdW-DF2 made the structures and vibrations, from starts that learned potentials proposed, and r²SCAN+rVV10, optB88-vdW and RPBE are single points on those structures. optB88-vdW is close kin to rev-vdW-DF2, so their agreement shows little, and RPBE has no dispersion, so it binds large fragments too weakly. A star marks what is adsorbed. Each fragment is alone in its cell on a clean face, where a film that grows is crowded and rough. Energies are electronic, with no zero-point energy unless they say so. The slab is Al66Ta18, with its lowest 48 atoms held, in a cell of 1.40 nm² by 25 Å, with a dipole correction. Its k-mesh is 2×2 shifted for structures and 3×3 for energies, which are extrapolated from a Gaussian smearing of 0.2 eV. Each energy had a search for lower electronic states. rev-vdW-DF2's also tested for a magnet, and the other methods have spin only where it found one. Wavenumbers are with the slab held still, so by the reduced mass the stretch of a bond to one of its atoms is too low, by up to about half where that atom is much the lighter. Reactants and products are each at their lowest found, and apart, from runs that aren't among those timed here. Atoms count as bonded within 1.22 times the sum of their covalent radii plus 0.1 Å, and hollows of different stacking aren't told apart.", "search": "The learned potential PET-MAD began 18 scans and 40 guesses with the bonds half made, and refined the lowest, which it also tried at 24 other places. Another learned potential climbed from 32 copies of the lowest tops. DFT tried 3 of the lowest paths, and a lower one may exist. Moves between sites and conformers are taken to be faster than the step. One calculator jumped between all these structures, which is the likely cause of any warning on its trajectory's energy.", "known_errors": ["Against 15 barriers of small molecules on Ru, Rh, Ir and NiAl, derived from measurements (three are those of functionals that match molecular beams, one of them RPBE), the mean absolute error was 0.41 eV (46% of the mean size) in rev-vdW-DF2, 0.50 (55%) in r²SCAN+rVV10, 0.35 (39%) in optB88-vdW and 0.16 (18%) in RPBE. On average rev-vdW-DF2 put the 7 from the gas 0.56 eV (77%) too low, the 5 splittings on the surface 0.29 eV (31%) too low and the 3 recombinations 0.28 eV (22%) too high. In rev-vdW-DF2, 29 differences between them of over 0.2 eV (0.87 on average) were 58% off, and 86% had the right sign. So rev-vdW-DF2 missed our pass mark (0.2 eV and 25%, with differences under 50% off and 85% right in sign). RPBE met it. Trends between faces are barely tested. No measured case had a halogen, a precursor or a large ligand, or was on Mo or a silicide.", "A random 162 steps were searched again on PET-MAD alone, about three times as hard and from another seed. In rev-vdW-DF2 its top was over 0.1 eV lower (about 14% of a typical barrier) in 24, and that much higher in 11. Only 10 of the lower ones were converged saddles that lead to the products, and those were at most 0.5 eV lower.", "As a test of the program alone, VASP made r²SCAN+rVV10 single points on the same structures for 1099 steps of smaller fragments without spin. Its barriers differed from our DFT code's by a mean 0.004 eV (0.6% of their mean size), and by at most 0.03."], "outcome": "The top is a saddle that was converged on DFT's forces, with a negative curvature along its mode. DFT relaxations from its two sides gave the structures before and after it. Those could stop at 0.05 eV/Å, so either may be a shelf and no true minimum.", "top_above_the_reactants_eV": {"rev-vdW-DF2": 0.77, "r²SCAN+rVV10": 0.81, "optB88-vdW": 0.73, "RPBE": 0.82, "range": "0.09 eV, 12% of their mean size (0.08 eV without RPBE)"}, "reaction_energy_eV": {"rev-vdW-DF2": 0.34, "r²SCAN+rVV10": 0.36, "optB88-vdW": 0.2, "RPBE": 0.31, "range": "0.16 eV, 53% of their mean size (0.16 eV without RPBE)", "signs": "agree"}, "rates": {"about": "By transition-state theory, at kT/h over the highest in free energy of the top and the two sides, with no tunnelling, diffusion or count of equivalent paths. Where two fragments meet, a constant is per site, and is to be multiplied by both coverages. The adsorbate's atoms vibrate harmonically on a rigid slab, with imaginary modes and those under 50 cm⁻¹ raised to that, which understates the entropy of what is loosely bound.", "°C": [200, 300, 400], "forward": {"rev-vdW-DF2_zero_point_change_to_the_top_eV": -0.05, "rev-vdW-DF2_prefactor_over_the_top_at_300_°C_per_s": "8.6e+12", "log10_rate_constant_per_s": {"rev-vdW-DF2": [5.2, 6.6, 7.6], "r²SCAN+rVV10": [4.7, 6.2, 7.2], "optB88-vdW": [5.6, 6.9, 7.8], "RPBE": [4.6, 6.1, 7.2], "range": [1.0, 0.8, 0.6], "range_without_RPBE": [0.9, 0.7, 0.6]}}, "backward": {"rev-vdW-DF2_zero_point_change_to_the_top_eV": -0.06, "rev-vdW-DF2_prefactor_over_the_top_at_300_°C_per_s": "5.0e+12", "log10_rate_constant_per_s": {"rev-vdW-DF2": [8.7, 9.4, 9.9], "r²SCAN+rVV10": [8.5, 9.3, 9.8], "optB88-vdW": [7.6, 8.5, 9.2], "RPBE": [7.8, 8.7, 9.3], "range": [1.1, 0.9, 0.7], "range_without_RPBE": [1.1, 0.9, 0.7]}}}, "in_rev-vdW-DF2": {"apart": {"cyclo[CCCHCHCH]*": "C to 2 Al and 1 Ta (×2); C to 1 Al (×2)", "CCHCHCHC*": "C to 2 Al and 1 Ta (×2)"}, "along_the_path": {"before": {"eV_against_the_top_on_the_structures_mesh": -0.8, "parting_C1–C2_Å": 1.47, "bonded": "C to 2 Al and 1 Ta (×2); C to 1 Al (×2)"}, "top": {"eV_against_the_top_on_the_structures_mesh": 0.0, "parting_C1–C2_Å": 2.07, "bonded": "C to 2 Al and 1 Ta (×2); C to 1 Al (×2)"}, "after": {"eV_against_the_top_on_the_structures_mesh": -0.45, "parting_C1–C2_Å": 2.69, "bonded": "C to 2 Al and 1 Ta (×2)"}}, "at_the_top": {"bonds_to_the_slab_Å": {"C1–Al(s)": [1.96, 2.08], "C1–Ta(s)": [2.34], "C2–Al(s)": [1.96, 2.08], "C2–Ta(s)": [2.34], "C3–Al(s)": [2.31], "C7–Al(s)": [2.31]}, "own_bonds_Å": {"C2–C3": 1.44, "C3–H4": 1.1, "C3–C5": 1.41, "C5–H6": 1.09, "C1–C7": 1.44, "C5–C7": 1.41, "C7–H8": 1.1}, "bader_charge_e": -3.07, "bader_charges_e": {"C1": -1.36, "C2": -1.35, "C3": -0.21, "H4": 0.04, "C5": -0.05, "H6": 0.03, "C7": -0.2, "H8": 0.04}, "work_function_eV": {"clean": 4.01, "with_it": 3.96}, "d_band_centre_of_the_bonded_atoms_when_clean_eV": 0.47, "largest_move_of_a_slab_atom_Å": 0.16, "wavenumbers_cm-1": "355i 117 178 261 275 286 384 513 544 650 688 737 797 838 1047 1053 1145 1146 1285 1375 1390 3018 3018 3105", "structure_Å": "C1 0.00 0.00 0.91; C2 0.00 2.07 0.91; C3 -0.88 2.20 2.03; H4 -0.87 3.11 2.65; C5 -1.48 1.04 2.55; H6 -2.15 1.04 3.40; C7 -0.88 -0.13 2.04; H8 -0.88 -1.04 2.65; Ta(s) -0.10 1.03 -1.19; Al(s) 1.39 -1.13 0.12; Al(s) -1.55 -1.09 0.04; Al(s) -1.55 3.16 0.04; Al(s) 1.39 3.20 0.12"}}, "run_times": ["a search for a fragment's poses with the learned potential PET-MAD (92 atoms): 539 s on 16 vCPUs (AMD EPYC).", "a search for a step's saddles with the learned potential PET-MAD (92 atoms): 533 s on 16 vCPUs (Intel Xeon).", "rev-vdW-DF2 search for a saddle and its ends in our DFT code, with the learned potential PET-MAD choosing the steps, 2 runs (92 atoms): 443 to 1,287 s each on 16 vCPUs (Intel Xeon).", "rev-vdW-DF2 relaxation of a slab in our DFT code (84 atoms): 35 s on 16 vCPUs (AMD EPYC).", "rev-vdW-DF2 single point on a slab in our DFT code, with a search for lower electronic states, 3 runs (84 to 92 atoms): 18 to 240 s each on 16 vCPUs (AMD EPYC).", "r²SCAN+rVV10 single point on a slab in our DFT code, with a search for lower electronic states, 2 runs (84 to 92 atoms): 126 to 127 s each on 16 vCPUs (AMD EPYC).", "optB88-vdW single point on a slab in our DFT code, with a search for lower electronic states, 2 runs (84 to 92 atoms): 29 to 50 s each on 16 vCPUs (AMD EPYC).", "RPBE single point on a slab in our DFT code, with a search for lower electronic states, 2 runs (84 to 92 atoms): 28 to 43 s each on 16 vCPUs (AMD EPYC).", "searches for saddles and their ends with a learned potential, and not DFT (92 atoms): 9 s on one shared H100.", "rev-vdW-DF2 force constants of an adsorbate by finite differences in our DFT code, 2 runs (92 atoms): 561 to 589 s each on 16 vCPUs (Intel Xeon)."]}